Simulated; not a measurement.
{"formula": "Ba2Au4Zn3Sn", "space_group": "P-4m2", "property": "plasma frequency and Fermi velocity", "method": {"name": "r²SCAN", "program": "The DFT code and BoltzTraP2 26.3.1", "known_error": "In our tests on 28 metals, its plasma frequencies missed the measured ones by 13% in the median and were mostly too high, most of all in the magnets Fe and FeSn, at 1.7 and 2.6 times the measured."}, "notes": ["BoltzTraP2 interpolated the bands from 1470 irreducible k-points. The sums over the Fermi surface are at 300 K, without spin–orbit coupling. The plasma frequency is Drude's, unscreened. All electrons are taken to have one mean free path λ, which isn't calculated. Correlations that make electrons heavier are left out."], "structure": {"cell": {"a": 4.73, "c": 10.508}, "sites": [["Ba", "2g", 0, 0.5, 0.24], ["Au", "1a", 0, 0, 0], ["Au", "1b", 0.5, 0.5, 0], ["Au", "2g", 0, 0.5, 0.6357], ["Zn", "1c", 0.5, 0.5, 0.5], ["Zn", "2g", 0, 0.5, 0.8843], ["Sn", "1d", 0, 0, 0.5]], "relaxed_in": "r²SCAN", "starting_structure": "a calculated one from the Alexandria database"}, "values": {"plasma_frequency_eV": 3.73, "rms_fermi_velocity_1e5_m_per_s": 5.86, "resistivity_times_mean_free_path_1e-16_ohm_m2": 22.4, "lowest_plasma_frequency_eV": 2.57, "highest_plasma_frequency_eV": 4.2, "resistivity_times_mean_free_path_along_best_axis_1e-16_ohm_m2": 17.6, "resistivity_times_mean_free_path_along_worst_axis_1e-16_ohm_m2": 49.5}, "ground_state": {"method": "r²SCAN", "program": "dft", "energy_above_hull_meV_per_atom": 33, "magnetic_order": "none"}, "notes_on_the_results": {"notes": ["The plasma frequency is 4.20 eV in the ab plane and 2.57 along c, with a root mean square of 3.73. On their own k-mesh, these sums have 0.37 states per eV and atom at the Fermi level.", "The resistivity times λ is 17.6 × 10⁻¹⁶ Ω m² in the ab plane and 49.5 along c, with a harmonic mean of 22.4."]}, "run_times": {"this_property": ["r²SCAN single point with band energies (10 atoms, 196 k-points, bands at 40 k-points): 27 s on 4 vCPUs (AMD EPYC).", "r²SCAN single point with band energies, 9 runs (10 atoms, 196 k-points): from 15 s (bands at 105 k-points) to 45 s (bands at 320 k-points) on 16 vCPUs (AMD EPYC), summing to 5.0 min.", "BoltzTraP2, band interpolation and Boltzmann transport, 5 runs (10 atoms, 6 bands): from 3 s (40 irreducible k-points) to 16 s (1,470 irreducible k-points) on 4 vCPUs (AMD EPYC), summing to 32 s.", "Together these used 85 vCPU-minutes."]}}